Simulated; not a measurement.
{"formula": "MoTeO6", "space_group": "R-3", "property": "point defect", "of": {"defect": "interstitial Te"}, "method": {"name": "r²SCAN supercell at one k-point, searched from several starting structures in PBEsol, corrected for its size, and set against HSE06's band edges", "program": "VASP 6.6.1, with our DFT code for the band edges and the permittivity, and pydefect 0.10.1 for the correction"}, "notes": ["Charges from +6 to +2 were calculated, in a supercell of 64 atoms whose images lie 10.1 Å apart. There, at one mean-value k-point, away from Γ, VASP relaxed 19 defect structures with PBEsol, and then, with r²SCAN, the best at each charge that the defect held. A relaxation stops, often at its first step in the second functional, once it is predicted to gain under 4 meV more in the first or 8 meV in the second, and that gain is counted. One that runs out of steps may have up to 50 meV left. The size correction (after Kumagai and Oba) uses a static permittivity of 50 to 61 by axis.", "The remaining notes are on the crystal's structure and ground state.", "The gap in r²SCAN is typically 20 to 30% too narrow, by our tests."], "caution": "Some of these results are doubtful; see the notes after them.", "values": {"host_band_gap_eV": 2.87, "stable_charges": [6, 4, 2], "further_charges_may_be_stable": true, "transition_levels": [{"charges": "+6/+4", "above_valence_band_eV": 2.01, "below_conduction_band_eV": 0.86}, {"charges": "+4/+2", "above_valence_band_eV": 2.71, "below_conduction_band_eV": 0.16}], "formation_energy_with_fermi_level_at_valence_band_top_eV": {"+6": -11.67, "+4": -7.65, "+2": -2.23}, "formation_energy_with_fermi_level_in_mid_gap_eV": -3.05, "growth_for_these_energies": {"chemical_potentials_from_elements_at_0_K_eV": {"Te": -2.39}, "in_equilibrium_with": ["the phases into which the crystal would decompose, in its place", "solid TeO₃ from the Materials Project", "solid Te₂O₅ from the Materials Project"]}}, "structure": {"cell": {"a": 5.05, "c": 13.12}, "sites": [["Mo", "3a", 0, 0, 0], ["Te", "3b", 0, 0, 0.5], ["O", "18f", -0.0002, 0.3927, 0.2506]], "relaxed_in": "r²SCAN", "starting_structure": "a calculated one from the Alexandria database"}, "ground_state": {"method": "r²SCAN", "program": "our DFT code", "energy_above_hull_meV_per_atom": 56, "magnetic_order": "none"}, "notes_on_the_results": {"notes": ["Aligned by the mean electrostatic potential, HSE06's valence-band top lies 0.76 eV below r²SCAN's, and its conduction-band bottom 0.16 eV above r²SCAN's, whose gap is 1.95 eV with the supercell's settings. These values leave out spin–orbit coupling, which hardly changes the ground state's gap. Unless it is said below, a deep level stays put while those edges move, so its depth changes by that edge's shift.", "The level (+6/+4) is where those two charges cross, but the charge +5 may be stable between them, since the search for a trapped electron found only one that has at most a quarter of its orbital on any one atom, and whose depth this method can't give. Such a carrier can still be a small polaron that one atom shares with its neighbours. By r²SCAN or r²SCAN+rVV10, with the self-interaction taken out, most that we examined had over two thirds of their orbital on seven atoms. The charge of +4 may not be stable at all, since the state at a charge of +5 may lie lower. The level (+4/+2) is where those two charges cross, but the charge +3 may be stable between them, since its electron might trap itself in so polar a crystal, and no distortion that would trap it was calculated. The charge of +2 may not be stable at all, since the state at a charge of +3 may lie lower. It isn't known whether the defect can turn negative.", "At a charge of +4, it has 6 O at 2.10 to 2.17 Å. At a charge of +2, it has 6 O at 2.07 to 2.21 Å. At a charge of +6, it has 6 O at 1.92 to 1.96 Å.", "By these energies the crystal can't form from O₂ at 1000 K and 1 bar (−1.10 eV for O), so, of the growths that its competing phases allow, the one that needs the least of that gas is taken, whether or not it is the best. These energies put the crystal 56 meV per atom above its competing phases of other formulas, so it is taken as level with them, which narrows the chemical potentials' range or fixes them. From its element at 0 K, whatever else that would form, it costs 2.39 eV less.", "At a charge of +6 the correction for the cell's size is 2.8 eV. It takes the charge as a point, and hasn't been tested here at so high a charge, so what rests on that state is less sure than usual.", "These further numbers aren't settled. A state at a charge of +5 isn't counted, since a carrier might trap itself more deeply. If it is counted, then by r²SCAN's own states, at +6, +5, +4 and +2, the metastable (+6/+5) lies 0.42 eV below the conduction-band bottom. At a charge of +5 the search for a trapped electron found one that is bound by 0.69 eV, but only 25% of it lies on its leading atom. The distortion that traps the electron costs 1.66 eV, so that its light would peak at 0.53 eV. With a calculated band mass of 0.74 free-electron masses, a hydrogen-like model would bind the electron at a charge of +3 by roughly 0.056 eV. With a calculated band mass of 0.74 free-electron masses, a hydrogen-like model would bind the electron at a charge of +1 by roughly 0.014 eV.", "Whether a charge more negative than +2 is stable isn't known, since that turns on an energy that this method can't give.", "These numbers aren't settled, and are only for information. With the Fermi level at the valence-band top, the formation energy came out at 0.63 eV or less at a charge of +1 and 3.50 eV or less at 0. A bound isn't a run's energy, but that of the next charge with a weakly bound carrier added.", "With the Fermi level less than 1.95 eV above the valence-band top its energy is below zero, so it would form until it had pushed the Fermi level back. No growth is in equilibrium with so unstable a crystal. Its own atoms' chemical potentials are on average 0.06 eV higher than those that are used, and one element's may be many times that, which would shift the formation energies, but not the levels.", "The size correction reaches 2.8 eV, so the energy at a charge of +6 and +4 is less sure. Only its likeliest places were calculated, so a lower one may have been missed. Only the nearest neighbours are listed, so longer bonds may be left out. In such a compound of Mo, HSE06's gap may be too wide as well as too narrow, and the levels' depths err with it. The edges' error also passes into the formation energies of charged states, and of those with a shallow or localised carrier."], "on_the_method": {"known_error": "This sort of defect wasn't checked systematically, but donors' levels deeper than 0.1 eV were 0.4 eV from measured ones on average, and anion vacancies' 0.6 eV; formation energies were 0.5 eV off for Schottky and Frenkel pairs, nearly all in halides, and a like calculation of neutral oxygen vacancies was 0.8 eV off."}}, "run_times": {"this_property": ["Our DFT code, r²SCAN single point (8 atoms, 98 k-points): 6 s on 4 vCPUs (Intel Xeon).", "Our DFT code, HSE06 single point with band energies (8 atoms, 98 k-points, bands at 3 k-points): 28 s on 16 vCPUs (Intel Xeon).", "Our DFT code, r²SCAN single point with band energies (8 atoms, 6×6×6 k-mesh, bands at 4 k-points): 7 s on 4 vCPUs (Intel Xeon).", "Our DFT code, r²SCAN DFPT Γ-point phonons, permittivity and Born charges with their ground state (8 atoms, 162 k-points, further k-points of its own for the field's response): 69 s on 16 vCPUs (Intel Xeon).", "pydefect, finite-size charge corrections, 30 runs: 2 to 3 s each on 4 vCPUs, summing to 70 s.", "Its runs, timed or not, include those on the perfect crystal, and any on an element, but not those behind its hull of competing phases."]}}